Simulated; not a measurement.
{"formula": "Cd2MnSbO6", "space_group": "C2/m", "property": "refractive index and optical absorption", "method": {"name": "r²SCAN+U by independent particles, moved to HSE06's gap, without excitons, local fields, phonons or spin–orbit coupling", "program": "dft", "known_error": "We have no test on magnets, and in our tests on 54 other crystals with direct gaps over 1.2 eV, it missed the refractive index measured below the gap by 3% on average."}, "notes": ["In a magnet one shift for all transitions is crude, and those within an ion's own shell, which colour many such crystals, are missing. If p, d or f levels of Sb form a band edge, spin–orbit coupling mixes them, which can brighten a weak or forbidden transition, though not one that parity forbids, and can shrink the spread between polarisations.", "The onsets share the error of HSE06's gap. In our tests on 44 magnetic insulators of 3d metals, HSE06 missed the measured gap, mostly an edge of absorption, by 0.7 eV on average, and was usually too wide.", "The remaining notes are on the crystal's structure and ground state.", "In our tests on oxides, the gap in r²SCAN with a U missed measured ones by 0.5 eV on average, and was about as often too wide as too narrow.", "r²SCAN+U can choose the wrong magnetic order, or give one to a crystal that really has none."], "structure": {"cell": {"a": 9.587, "b": 5.433, "c": 5.298, "beta": 121.87}, "sites": [["Cd", "4i", 0.2525, 0, 0.7781], ["Mn", "2a", 0, 0, 0], ["Sb", "2d", 0, 0.5, 0.5], ["O", "4i", 0.2703, 0, 0.3899], ["O", "8j", 0.0658, 0.2456, 0.8188]], "relaxed_in": "r²SCAN+U (U = 1.7 eV on Mn)", "starting_structure": "a calculated one from the Alexandria database"}, "values": {"refractive_index_at_long_wavelengths": 2.12, "electronic_permittivity": 4.48, "refractive_index_at_589_nm": 2.19, "refractive_index_at_589_nm_by_polarisation": {"at 60° from a": 2.08, "along b": 2.21, "at 28° from c": 2.28}, "birefringence_at_long_wavelengths": 0.17, "birefringence_at_589_nm": 0.207, "abbe_number": 17, "onset_of_direct_absorption_at_1_per_μm_eV": 3.02, "onset_above_band_gap_eV": 0.03, "onset_of_direct_absorption_at_10_per_μm_eV": 3.69, "direct_absorption_at_589_nm_per_μm": 0, "efficiency_of_an_ideal_solar_cell_0.5_μm_thick_by_direct_absorption_percent": 3.4}, "ground_state": {"method": "r²SCAN+U", "program": "dft", "energy_above_hull_meV_per_atom": 34, "magnetic_order": "antiferromagnetic"}, "notes_on_the_results": {"notes": ["Every transition is moved up by 1.34 eV, which makes the least direct gap 3.02 eV, as in HSE06. The band gap in HSE06 is 2.99 eV, and without phonons nothing is absorbed between the two.", "The transition across r²SCAN+U's least direct gap is forbidden or nearly so: its Kane energy 2|p|²/m is under 0.01 eV. No transition at that point up to 3.0 eV higher has a mean Kane energy of 1 eV.", "Some polarisation reaches 1 per μm at 3.02 eV, and at 3.66 eV all of them do, a spread of 0.64 eV. The first polarisation lies at 15° from a and the last at 54° from c, 53° apart. In between, the strongest absorption falls back to 1.5 per μm, at 3.50 eV.", "Up to 10 eV, the mean ε₂, smoothed by 0.1 eV, has peaks of 1.6 at 3.8 eV, 3.0 at 4.8 eV and 4.2 at 6.2 eV.", "Sunlight (AM1.5G) offers 1.9 mA/cm² above the band gap of 2.99 eV, of which a film 500 nm thick on a mirror, with no reflection at its front, absorbs 1.4. With only the radiative loss of a perfect absorber with that gap, a film's efficiency would be 3.4%."]}, "run_times": {"this_property": ["HSE06 single point with band energies (20 atoms, 32 k-points, bands at 1 k-point, spin-polarised): 73 s on 16 vCPUs (Intel Xeon).", "r²SCAN+U single point with independent-particle optics (20 atoms, 192 k-points, 170 bands, k·p interpolation between the k-points, spin-polarised): 84 s on 16 vCPUs (AMD EPYC).", "r²SCAN+U single point with independent-particle optics (20 atoms, 192 k-points, 1 k-point for the optics, 38 empty bands, spin-polarised): 71 s on 16 vCPUs (Intel Xeon).", "Together these used 61 vCPU-minutes."]}}